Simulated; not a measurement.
{"formula": "BaAg2SnSe2S2", "space_group": "C2", "property": "band gap under pressure", "method": {"name": "r²SCAN+rVV10, from cells of slightly less and more volume with the shape and atoms relaxed, at 0 K", "program": "dft", "known_error": "In our tests of r²SCAN on nine mostly stiff crystals without moments, the gap's dE/d ln V was on average 1.0 eV from the measured one and its dE/dP 7 meV per GPa, though a soft crystal's error per GPa can be many times that."}, "notes": ["The slopes leave out spin–orbit coupling, which can change them.", "The remaining notes are on the crystal's structure and ground state.", "r²SCAN+rVV10 puts Cu's and Ag's filled d levels too high, so such a compound's gap is typically 0.6 to 1.1 eV too narrow, and can close."], "caution": "Some of these results are doubtful; see the notes after them.", "values": {"gap_slope_with_pressure_meV_per_GPa": -60.1, "gap_slope_with_log_volume_eV": 2.24, "least_direct_gap_slope_with_log_volume_eV": null, "hydrostatic_bulk_modulus_GPa": 37.3}, "structure": {"cell": {"a": 10.749, "b": 7.295, "c": 7, "beta": 130.13}, "sites": [["Ag", "4c", 0.183, 0, 0.1677], ["Ba", "2a", 0, 0.4966, 0], ["Sn", "2b", 0, 0.0166, 0.5], ["Se", "4c", 0.1719, 0.8072, 0.465], ["S", "4c", 0.1713, 0.2009, 0.8723]], "relaxed_in": "r²SCAN+rVV10", "starting_structure": "a calculated one from the Open Quantum Materials Database"}, "ground_state": {"method": "r²SCAN+rVV10", "program": "dft", "energy_above_hull_meV_per_atom": 4, "band_gap_eV": 0.54, "band_gap_with_spin_orbit_eV": 0.53, "magnetic_order": "none"}, "notes_on_the_results": {"notes": ["With 2% less and more volume (steps of 0.02 in ln V), and the shape and atoms relaxed, the pressure changes by +0.79 and −0.70 GPa, which is a bulk modulus of 37.3 GPa. Each 1% of volume changes a by 0.32%, b by 0.46% and c by 0.04%, and the angles too.", "The r²SCAN+rVV10 gap changes by −42 meV when squeezed and by +48 meV when stretched, so dE/d ln V is 2.24 eV and dE/dP is −60.1 meV per GPa.", "The least direct gap changes by −35 meV when squeezed and by +43 meV when stretched. Those make no single slope. The squeezed side alone gives a dE/d ln V of 1.73 eV and the stretched side 2.15, and neither counts as a result."]}, "run_times": {"this_property": ["r²SCAN+rVV10 relaxation in a fixed cell, 9 runs (8 atoms, 192 k-points): from 13 s (1 step) to 32 s (5 steps) on 16 vCPUs (AMD EPYC), summing to 3.6 min.", "r²SCAN+rVV10 single point with band energies, 3 runs (8 atoms, 108 k-points): from 10 s (bands at 51 k-points) to 11 s (bands at 59 k-points) on 16 vCPUs (AMD EPYC), summing to 32 s.", "Together these used 66 vCPU-minutes."]}}